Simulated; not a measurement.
{"formula": "ZrPdIn2", "space_group": "Cmcm", "property": "optical response and colour of a metal", "method": {"name": "r²SCAN", "program": "dft", "known_error": "In our tests on 21 metals, its reflectance near 633 nm missed the measured one by 4 percentage points in the median, but by 19 to 28 in copper, TiN and AuAl₂, and in an earlier test by 38 in VN."}, "notes": ["The spectrum is that of independent particles, without local fields or spin–orbit coupling. The free electrons' damping isn't calculated, but taken as 0.1 eV. The transitions between bands are smeared by 0.1 eV, and their lifetimes, which would smooth peaks and dips, are left out.", "A reflectance is a flat surface's at normal incidence, and the colour is that of its mirror reflection in daylight. They and ε are means over polarisations. The film is free-standing and has that mean ε, and the sunlight is AM1.5G. The sphere is far smaller than the wavelength, and a value for a range is a mean over photon energy. The dip is the lowest clear local minimum from 390 to 750 nm, and its place is only rough.", "The lowest plasmon is taken as the first energy at which ε₁ rises through zero with an ε₂ under 2, or under 5 if that zero is sharp. The strongest peak of energy loss can lie far higher. Over 8 eV ε₁ often grazes zero, so the plasmon can be many eV wide, and another zero could have counted. Its energy hasn't been tested against measurement."], "values": {"unscreened_plasma_energy_of_free_electrons_eV": 3.43, "least_unscreened_plasma_energy_over_polarisations_eV": 2.9, "polarisation_of_plasmon_and_onset": "along b", "lowest_plasmon_eV": 12.82, "interband_onset_eV": null, "reflectance_percent": {"450 nm": 44, "550 nm": 53, "633 nm": 50, "650 nm": 50}, "permittivity_at_633_nm": {"ε1": 4.1, "ε2": 20}, "dip_in_reflectance": {"wavelength_nm": 390, "reflectance_percent": 43}, "interband_ε2": {"0.5 eV": 26, "0.75 eV": 24, "1 eV": 32, "1.25 eV": 33, "1.5 eV": 25, "2 eV": 20, "3 eV": 14, "5 eV": 9.6}, "colour_CIELAB": {"L*": 77, "a*": -3, "b*": 7, "C*": 7}, "sunlight_absorbed_by_an_opaque_piece_percent": 47, "daylight_through_a_10_nm_film_percent": 25, "width_of_hyperbolic_range_eV": 0.0, "absorption_of_a_small_sphere_in_water_um2_per_um3": {"400 to 700 nm": 15, "700 to 1350 nm": 5.0}, "mean_interband_ε2_from_800_to_2500_nm": 28}, "structure": {"cell": {"a": 4.424, "b": 10.48, "c": 7}, "sites": [["Zr", "4c", 0, 0.0731, 0.25], ["Pd", "4c", 0, 0.7985, 0.25], ["In", "8f", 0, 0.3675, 0.0422]], "relaxed_in": "r²SCAN", "starting_structure": "a calculated one from the Alexandria database"}, "ground_state": {"method": "r²SCAN", "program": "dft", "energy_above_hull_meV_per_atom": 81, "magnetic_order": "none"}, "notes_on_the_results": {"notes": ["The free electrons' plasma energy is 3.43 eV (3.5 along a, 3.9 along b and 2.9 along c). The plasmon is given for light polarised along b, where the crystal conducts best. That polarisation's ε₁ first rises through zero at 0.74 eV, but with an ε₂ of 25 that is too damped to count as a plasmon. The lowest zero that is sharp, or has little loss, is the plasmon at 12.82 eV.", "Up to 8 eV, the mean ε₂ of the transitions between bands has a local peak of 35 at 1.2 eV. For light polarised along b, the ε₂ of the transitions between bands is already over 1 at 0.3 eV, the lowest energy that is looked at, so no onset is given. A clear window, in which it stays under 1 just above the plasmon, is looked for only where the plasmon lies under 5 eV.", "At 633 nm, by axis, ε is 5.2 + 15i along a, 2.2 + 25i along b and 5.0 + 21i along c. Depending on the polarisation, it reflects 44% along a, 56% along b and 51% along c, a contrast of 12 points.", "The absorption of a small sphere of it in water has no strong, clear peak between 0.5 and 5 eV, but rises to 53 μm² per μm³ by 5 eV. The sphere's plasmon needs ε₁ near −3.5 and a small ε₂.", "From 3.72 eV to 4.58 eV, ε₁ is negative for one polarisation and positive for another, and that is the widest of several such stretches. But to count as hyperbolic it has to be larger in size than ε₂ in both, and no such range is 0.05 eV wide. Within that stretch it comes nearest at 4.01 eV, where ε is −1.7 + 16i along a, 1.3 + 12i along b and −0.97 + 14i along c."]}, "run_times": {"this_property": ["r²SCAN single point with independent-particle optics (8 atoms, 360 k-points, 125 bands, k·p interpolation between the k-points): 2.3 min on 4 vCPUs (Intel Xeon)."]}}